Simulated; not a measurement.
{"formula": "ZrIrP", "space_group": "P2_1/m", "property": "Mössbauer parameters", "of": {"nucleus": "193Ir"}, "method": {"name": "r²SCAN", "program": "dft", "known_error": "These runs use's own PAW data, which differ from the ground state's."}, "notes": ["Spin–orbit coupling is left out, which can move the gradients at and beside Ir. In our tests it moved some heavy elements' by next to nothing, and Bi's in Bi₂Se₃ by over half."], "caution": "The crystal's structure or ground state is in some doubt; see the notes after the results.", "structure": {"cell": {"a": 6.476, "b": 3.875, "c": 11.076, "beta": 90.44}, "sites": [["Zr", "2e", 0.0255, 0.25, 0.2113], ["Zr", "2e", 0.5287, 0.25, 0.1194], ["Zr", "2e", 0.6529, 0.25, 0.4212], ["Ir", "2e", 0.0172, 0.25, 0.5922], ["Ir", "2e", 0.1475, 0.25, 0.9582], ["Ir", "2e", 0.6338, 0.25, 0.7074], ["P", "2e", 0.2387, 0.25, 0.4171], ["P", "2e", 0.269, 0.25, 0.7505], ["P", "2e", 0.7605, 0.25, 0.9177]], "relaxed_in": "r²SCAN", "starting_structure": "a calculated one from the Alexandria database"}, "values": {"sites": {"Ir1": {"isomer_shift_mm_per_s": -0.73, "quadrupole_splitting_mm_per_s": 0.61, "Vzz_1e21_V_per_m2": 3.62, "asymmetry": 0.73, "Vzz_axis": "at 55° to its shortest bond (to P)"}, "Ir2": {"isomer_shift_mm_per_s": -0.74, "quadrupole_splitting_mm_per_s": 0.73, "Vzz_1e21_V_per_m2": 4.73, "asymmetry": 0.19, "Vzz_axis": "at 61° to its shortest bond (to P)"}, "Ir3": {"isomer_shift_mm_per_s": -0.7, "quadrupole_splitting_mm_per_s": 0.91, "Vzz_1e21_V_per_m2": 5.76, "asymmetry": 0.4, "Vzz_axis": "at 53° to its shortest bond (to P)"}}, "mean_isomer_shift_mm_per_s": -0.73}, "ground_state": {"method": "r²SCAN", "program": "dft", "energy_above_hull_meV_per_atom": 20, "magnetic_order": "none"}, "notes_on_the_results": {"notes": ["The parameters are for atoms at rest. Velocities are for the γ ray of 73 keV. The splitting has the sign of eQVzz, for the ground level's tabulated quadrupole moment Q of +751 mb (Stone, IAEA, INDC(NDS)-0833, 2021). A site's number counts its element's sites in the structure's order.", "By Löwdin's projections in the DFT code, Ir1's d orbitals hold 8.11 electrons, and dxy + dx²−y² − (dxz + dyz)/2 − dz² is +0.08, with z along the axis of Vzz; Ir2's d orbitals hold 8.11 electrons, and dxy + dx²−y² − (dxz + dyz)/2 − dz² is −0.02, with z along the axis of Vzz; Ir3's d orbitals hold 8.10 electrons, and dxy + dx²−y² − (dxz + dyz)/2 − dz² is +0.09, with z along the axis of Vzz. These counts move charge from anions to cations, so they compare only between sites with like neighbours, and to about 0.03 electron. A positive imbalance makes Vzz more positive, but uneven p orbitals, which aren't counted, often outweigh it.", "The isomer shift is against Ir metal, from the density at the nucleus by a straight line that is fitted to the measured shifts of 7 sites. So few sites make the known error itself unsure, and five of them are complex ions, which we calculated in salts of our own choice.", "The remaining notes are on the crystal's structure and ground state.", "The crystal lies 20 meV per atom above another structure of this formula, one built by analogy with a form of ZrRhP, in space group Pnma."]}, "run_times": {"this_property": ["r²SCAN single point with electric field gradients (18 atoms, 672 k-points): 34 s on 16 vCPUs (AMD EPYC).", "r²SCAN single point with electric field gradients on a coarser k-mesh as a check (18 atoms, 324 k-points): 88 s on 4 vCPUs (Intel Xeon).", "r²SCAN single point (18 atoms, 324 k-points): 13 s on 16 vCPUs (AMD EPYC).", "Together these used 18 vCPU-minutes."]}}